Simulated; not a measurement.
{"material": "amorphous Ge₄₁As₂₀Sn₈Te₃₁", "nominal_atomic_percent": {"As": 20.0, "Ge": 41.0, "Sn": 8.0, "Te": 31.0}, "how_its_cells_were_made": "A learned potential (a NEP) cooled 6 melts of about 100 atoms (starting temperature 1200 K) at 0.7 K/ps, under 0.3 GPa, and another, PET-MAD, annealed them. VASP, in r²SCAN+rVV10 without spin, then relaxed each glass's atoms and volume at 0 K. The melts were cooled under a load, which was chosen to bring six trial glasses near their measured densities. So fast a quench leaves more disorder than a real glass has, and the composition may really crystallise or unmix.", "cell": "Number 4 of 6. One cell's values scatter about the glass's.", "atoms_in_the_cell": {"As": 20, "Ge": 41, "Sn": 8, "Te": 31}, "structure": {"method": "A learned potential's quench, last relaxed in r²SCAN+rVV10 by our DFT code.", "cubic_cell_side_angstrom": 14.245, "positions_angstrom": {"As": [[11.99, 6.78, 7.94], [1.23, 12.43, 13.63], [11.92, 2.46, 13.13], [12.63, 3.55, 1.01], [0.09, 7.41, 7.62], [8.92, 4.84, 13.65], [4.43, 7.93, 2.99], [14.02, 13.68, 12.09], [12.8, 5.92, 0.34], [5.24, 6.3, 1.34], [12.77, 6.85, 3.9], [2.29, 7.64, 13.33], [6.31, 7.23, 13.63], [4.03, 1.64, 13.63], [13.91, 4.49, 10.42], [4.32, 13.07, 2.0], [6.04, 9.77, 2.52], [11.14, 6.3, 5.61], [2.21, 3.19, 12.96], [2.37, 9.05, 2.14]], "Ge": [[10.02, 3.8, 9.55], [1.24, 7.93, 11.12], [9.98, 13.33, 3.14], [12.22, 4.47, 8.67], [12.49, 0.18, 13.89], [1.63, 10.28, 10.2], [11.26, 10.32, 13.2], [13.23, 9.21, 4.31], [1.97, 11.11, 7.89], [3.06, 4.53, 9.12], [0.04, 0.98, 5.13], [5.01, 2.32, 6.52], [9.65, 2.5, 14.01], [1.38, 1.28, 11.55], [9.89, 11.28, 6.12], [2.71, 14.07, 0.5], [2.77, 11.78, 11.86], [12.43, 5.71, 12.16], [1.25, 2.71, 9.53], [3.49, 13.21, 4.44], [9.43, 0.05, 7.64], [1.52, 9.6, 4.41], [6.68, 6.35, 10.0], [0.8, 3.22, 0.78], [8.41, 3.43, 7.67], [7.03, 0.31, 6.58], [9.8, 8.9, 0.57], [13.81, 11.89, 7.55], [1.3, 1.16, 1.93], [10.06, 5.19, 11.56], [7.34, 9.2, 0.41], [8.98, 7.33, 4.63], [12.13, 2.42, 7.3], [4.45, 8.36, 12.5], [10.37, 6.42, 0.7], [4.53, 10.69, 13.2], [12.35, 11.0, 2.74], [4.08, 10.73, 1.4], [5.18, 4.33, 10.6], [3.36, 5.47, 14.2], [1.19, 6.16, 9.41]], "Sn": [[6.11, 6.13, 5.25], [5.61, 11.01, 5.39], [6.15, 3.85, 13.38], [10.7, 3.56, 4.94], [7.0, 0.17, 1.18], [0.9, 6.45, 5.2], [3.17, 13.59, 7.68], [7.49, 10.32, 9.4]], "Te": [[0.13, 0.87, 7.9], [1.85, 5.16, 2.13], [7.03, 11.32, 13.09], [13.22, 0.02, 2.18], [7.68, 9.34, 6.67], [4.83, 8.26, 9.87], [7.75, 1.42, 12.58], [9.99, 11.97, 8.79], [2.57, 1.55, 4.22], [12.22, 9.84, 6.68], [11.15, 13.96, 5.55], [3.48, 14.06, 10.71], [13.41, 11.17, 10.16], [12.82, 8.09, 11.19], [6.79, 3.35, 4.76], [5.87, 12.54, 8.06], [1.01, 12.19, 4.43], [6.27, 2.46, 9.07], [7.83, 6.03, 7.61], [3.2, 9.2, 6.49], [3.52, 4.7, 6.55], [5.22, 2.49, 1.69], [10.69, 1.24, 9.73], [9.39, 1.75, 2.31], [10.4, 12.85, 14.02], [8.9, 7.54, 10.99], [13.32, 9.81, 0.59], [13.69, 3.61, 5.0], [9.18, 5.39, 2.76], [7.41, 13.32, 4.22], [9.85, 9.54, 3.16]]}}, "density": {"method": "The volume that VASP's r²SCAN+rVV10 gave after the learned potential's quench.", "known_error": "It was about 4% under the measured density in 32 chalcogenide glasses and films.", "g_per_cm3": 5.39}, "thermal_conductivity": {"method": "Calculated by the harmonic theory of Allen and Feldman, in r²SCAN+rVV10 without spin, by our plane-wave PAW DFT code. That relaxed the cell's atoms again at its volume, to 0.003 eV/Å, and found its force constants by perturbation theory, at 300 eV and Γ. They were interpolated to 4×4×4 wavevectors. The long-ranged forces of the Born charges are left out in this cell, where the filled and empty levels at that k-point, which may be a defect's, lie within 0.5 eV, and the levels there are smeared by 0.05 eV. A mode's diffusivity sums its couplings to the others by the heat flux, and we gave that sum's delta function a Gaussian's standard deviation of 0.37 meV, which is four spacings of the lower half of the modes. The modes have Bose–Einstein statistics, and the structure is frozen at every temperature. Anharmonicity, the long free paths of sound waves, any electrons' heat and a film's interfaces are left out.", "known_error": "It usually reads low, and it failed its check on changes. For about 35 chalcogenide glasses and films at room temperature, it gave a median of about 0.75 of the measured value, and 0.6 to 1.15 for eight in ten. Most bulk selenides read about 0.7, as did Ge₂Sb₂Te₅, the best-measured film, while one laboratory's films and two Te-rich glasses mostly read high. It followed the changes among bulk Ge–Ga–Se glasses, but among like tellurides it did worse than assuming none. Other temperatures are unchecked, and many such glasses soften or crystallise below 600 K.", "at_300_k_w_per_m_k": 0.173, "along_x_y_and_z_at_300_k_w_per_m_k": [0.172, 0.185, 0.162], "by_temperature_w_per_m_k": {"100 K": 0.159, "150 K": 0.167, "200 K": 0.17, "250 K": 0.172, "300 K": 0.173, "400 K": 0.174, "500 K": 0.174, "600 K": 0.175}}, "run_times": ["r²SCAN+rVV10 relaxation, perturbation theory and Allen–Feldman sums in our DFT code (100 atoms): 845 s on 16 vCPUs (AMD EPYC)."]}